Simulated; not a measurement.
{"formula": "Sr2Ir2Ga2B", "space_group": "C2/m", "property": "Bader charges", "method": {"name": "r²SCAN, with Bader's analysis of the density", "program": "our DFT code", "known_error": "In our tests on over 100 crystals, our DFT code's and VASP's mean charges of an element differed by 0.01 e in the median, and by about 0.3 e at most, in perchlorates, where our DFT code's match a calculation with all the electrons."}, "notes": ["A Bader charge is not an oxidation state: in a salt it's usually smaller, and in an alloy it also counts how the atoms share the space.", "Our own script averages the atoms' charges, and gives any maximum of the density on a bond between two like atoms of a non-metal or metalloid to those atoms.", "Electrons between the atoms, as in an electride, count as an atom's unless the density has a maximum there.", "The values leave out spin–orbit coupling."], "values": {"mean_charges_e": {"Sr": 1.41, "Ir": -1.46, "Ga": -0.06, "B": 0.24}, "mean_basin_volumes_Å3": {"Sr": 19.1, "Ir": 27.6, "Ga": 21.1, "B": 11.2}}, "structure": {"cell": {"a": 11.662, "b": 4.4, "c": 7.624, "beta": 131.36}, "sites": [["Sr", "4i", 0.435, 0, 0.1788], ["Ir", "4i", 0.2001, 0, 0.3082], ["Ga", "4i", 0.1753, 0, 0.6114], ["B", "2a", 0, 0, 0]], "relaxed_in": "r²SCAN", "starting_structure": "a calculated one from the Alexandria database"}, "ground_state": {"method": "r²SCAN", "program": "our DFT code", "energy_above_hull_meV_per_atom": 0, "magnetic_order": "none"}, "run_times": {"this_property": ["Our DFT code, r²SCAN single point with Bader charges (7 atoms, 672 k-points): 11 s on 16 vCPUs (AMD EPYC)."]}}